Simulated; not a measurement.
{"formula": "Sc2HfPd3", "space_group": "Cmmm", "property": "electric field gradients and quadrupole couplings", "method": {"name": "r²SCAN", "program": "our DFT code", "known_error": "In our tests on 74 crystals, 83 quadrupole couplings of various elements lay typically 10% from the measured ones, and within 25% four times in five, though small ones can be far off."}, "notes": ["The gradients are for atoms at rest. Vzz is the tensor's principal value of largest size. A coupling is the size of eQVzz/h, for the isotope's tabulated quadrupole moment Q (Stone, IAEA, INDC(NDS)-0833, 2021). A site's number counts its element's sites in the structure's order.", "Spin–orbit coupling is left out, which can move the gradients at and beside Hf. In our tests it moved some heavy elements' by next to nothing, and Bi's in Bi₂Se₃ by over half."], "caution": "Some of these results are doubtful; see the notes after them.", "values": {"sites": {"Sc": {"Vzz_1e21_V_per_m2": -0.53, "asymmetry": 0.92, "Vzz_axis": "along a", "isotope": "45Sc", "quadrupole_coupling_size_MHz": 2.8, "highest_NQR_line_MHz": 0.546}, "Hf": {"Vzz_1e21_V_per_m2": 4.69, "asymmetry": 0.29, "isotope": "177Hf", "quadrupole_coupling_size_MHz": 383, "highest_NQR_line_MHz": 81.3}, "Pd1": {"Vzz_1e21_V_per_m2": -1.77, "asymmetry": 0.78, "isotope": "105Pd", "quadrupole_coupling_size_MHz": 28.3, "highest_NQR_line_MHz": 7.75}, "Pd2": {"Vzz_1e21_V_per_m2": 0.24, "asymmetry": 0.98, "isotope": "105Pd", "quadrupole_coupling_size_MHz": 3.83, "highest_NQR_line_MHz": 1.02}}}, "structure": {"cell": {"a": 4.652, "b": 14.303, "c": 3.274}, "sites": [["Sc", "4i", 0, 0.3299, 0], ["Hf", "2a", 0, 0, 0], ["Pd", "2c", 0.5, 0, 0.5], ["Pd", "4j", 0, 0.1547, 0.5]], "relaxed_in": "r²SCAN", "starting_structure": "a calculated one from the Alexandria database"}, "ground_state": {"method": "r²SCAN", "program": "our DFT code", "energy_above_hull_meV_per_atom": 24, "magnetic_order": "none"}, "notes_on_the_results": {"notes": ["The gradient at Pd1 and Pd2 is what is left of large parts that cancel. In our repeats of gradients over 0.3 × 10²¹ V/m² that passed our other checks, our DFT code's and VASP's sizes differed by over a quarter at 3 of 36 sites of Pd and 12 of 55 of Pt.", "At Hf, Pd1 and Pd2, a coarser mesh of k-points may change the gradient by up to a quarter, or by 0.04 × 10²¹ V/m² where it is small.", "Where the asymmetry is near 1, Vzz's sign and axis say little."]}, "run_times": {"this_property": ["Our DFT code, r²SCAN single point with electric field gradients (6 atoms, 3,900 k-points): 21 s on 16 vCPUs (AMD EPYC).", "Our DFT code, r²SCAN single point with electric field gradients (6 atoms, 1,800 k-points): 40 s on 4 vCPUs (AMD EPYC).", "Together these used 8.3 vCPU-minutes."]}}